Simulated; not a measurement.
{"material": "amorphous SiO₂/largely crystalline HfO₂ with an oxide layer of 75% Tc and 25% B", "family": "dipole layers between amorphous silica and largely crystalline hafnia", "design": {"dopant": "B", "codopant": "Tc", "share": 75}, "added_cations_1e14_per_cm2": {"B": 1.81, "Tc": 5.44}, "method": "Learned potentials made this structure. NEP89 quenched the two films, and PET-MAD relaxed them, and then, with every mass set to 25 u, melted the middle of the stack at 5000 K, held it at 3200 K for 4.5 ps, cooled it to 1400 K in 9 ps and then to 100 K, and relaxed it. r²SCAN at 500 eV (PAW, Γ point, dipole correction) then relaxed it for up to 12 steps, towards 0.12 eV/Å. Atoms tagged 0 stayed where the potentials put them, and those tagged 2 moved as one body. The undoped stacks' and crystalline oxides' values were calculated beforehand in the DFT code, with the same PAW files. A threshold shift is the vacuum step of a blank, which is the same stack with a layer of HfO₂, less this stack's. In trials with Tc alone, no chain of bonds joined the silica to the hafnia in 8 of 11 cells. The shift of such a cell is that of two separate faces with the oxide between them, and not of a bonded gate stack.", "check_against_measurements": "This method missed its check: for six elements, differences between mean shifts were 0.32 V off, where 0.25 was allowed and predicting no change gives 0.44. That supports a large change's direction, and not its size. The other quantities are unchecked. No measured shift was compared for B. No measured shift was compared for Tc.", "limits": "There is no silicon channel, gate metal or fixed charge, and the layer was put at the interface by hand. The potentials have no explicit long-range electrostatics. PET-MAD's energies favour large dipoles more than r²SCAN's do, so it probably exaggerates differences between layers. The slab's free faces can set its gap. The melt's height is fixed by an assumed volume for each oxide, which the added thickness mostly repeats.", "note": "This is one small glass. Its step scatters from glass to glass by 0.6 to 1.2 V, depending on the layer, so only the mean of many is a prediction. A state's shares are as the DFT code divides it among the atoms, and another division would give other shares.", "zero_of_the_shifts": "The blank only adds HfO₂ to HfO₂, which should shift nothing, yet its vacuum step lies 0.26 ± 0.05 V from that of the stack with no layer, for an unknown cause. So the zero of these shifts is unsure by about that much, and those from the blank were mostly more negative than the measured ones.", "r2SCAN": {"vacuum_step_hafnia_less_silica_eV": -0.757, "slab_gap_eV": 1.366, "highest_filled_state_shares": {"O": 0.95, "Si": 0.0, "Hf": 0.05, "Tc": 0.0, "B": 0.0}, "lowest_empty_state_shares": {"O": 0.46, "Si": 0.0, "Hf": 0.03, "Tc": 0.51, "B": 0.0}, "threshold_shift_V": -0.609, "largest_force_left_eV_per_angstrom": 0.111, "dopants": {"B": {"effective_coordination_number": 2.95, "oxygen_bond_angstrom": 1.362, "share_of_its_oxygens_on_Si": 0.4, "share_of_its_oxygens_on_Hf": 0.4}, "Tc": {"effective_coordination_number": 3.86, "oxygen_bond_angstrom": 1.721, "share_of_its_oxygens_on_Si": 0.08, "share_of_its_oxygens_on_Hf": 0.48}}, "Si_O_Si_bridges": 45, "oxygens_on_one_Si": 6, "O_O_bonds": 0}, "structure_from_the_learned_potentials": {"cell_angstrom": [10.5, 10.5, 31.0], "elements": "O O O O O Si Si O Si Si Si Si O O O O O O Si O O O Si O Si Si O Si Si O O O O O O Si O O O O Si O O O O Si Si Si O O O Si Si Si O O O O O O O Si O O O Si O O Si Si O O Hf O O O Hf Hf O O O O Hf O O Hf O O Hf O Hf O O O Hf O O O O O Hf Hf O O O O O O O Hf O O O O O O O Hf Hf Hf Hf O O O O O Hf O O Hf Hf O O Hf Hf O O Hf Hf O Hf Hf O O Tc Tc O O B O O B Tc O O O O Tc O O O O O O O O O O O O O O Tc O O Tc", "tags": "00011101110100101100001110110011101000110001010010101100001001111000111112211211212111211122221112222112222221121112112221112222221211211211122111111111111111111111111111111111", "positions_angstrom": [[0.65, 7.372, 8.454], [7.923, 1.244, 8.683], [8.606, 9.774, 5.67], [2.672, 3.485, 12.595], [3.164, 9.769, 10.269], [7.906, 6.815, 9.821], [7.054, 9.508, 6.113], [6.711, 7.443, 10.716], [8.087, 2.831, 9.049], [5.454, 6.667, 11.333], [3.577, 5.791, 7.045], [4.755, 8.831, 13.289], [9.646, 9.429, 7.978], [1.666, 3.479, 5.118], [8.996, 7.959, 9.954], [0.365, 2.667, 7.216], [0.093, 4.301, 12.018], [2.102, 5.63, 11.181], [6.63, 6.561, 6.848], [2.725, 1.775, 6.74], [2.504, 6.864, 6.446], [7.392, 6.573, 8.293], [3.873, 2.972, 11.639], [1.11, 0.887, 11.324], [6.562, 3.744, 11.532], [6.426, 0.661, 8.42], [5.586, 0.39, 9.77], [9.232, 4.178, 11.195], [10.016, 9.482, 6.41], [9.395, 3.806, 5.346], [9.398, 3.106, 9.971], [8.635, 5.518, 10.473], [5.027, 9.985, 12.2], [0.58, 0.2, 6.227], [5.392, 2.867, 12.235], [1.262, 1.297, 7.229], [8.175, 3.65, 7.658], [7.003, 2.709, 5.419], [6.785, 3.32, 9.952], [4.358, 6.542, 10.173], [0.353, 3.848, 6.069], [1.536, 0.612, 8.658], [5.041, 6.431, 7.137], [3.604, 1.477, 11.164], [3.737, 4.37, 6.299], [2.088, 5.515, 15.438], [5.783, 1.675, 5.728], [3.136, 2.977, 5.734], [8.04, 3.656, 12.191], [4.432, 2.27, 5.001], [5.863, 8.715, 14.469], [7.929, 3.869, 6.072], [3.242, 5.395, 10.038], [1.681, 10.435, 10.115], [6.676, 9.743, 7.686], [6.801, 7.912, 5.943], [5.627, 1.62, 7.363], [6.175, 0.134, 5.286], [7.355, 3.928, 17.596], [0.434, 5.36, 6.686], [0.163, 8.031, 5.993], [10.235, 8.496, 9.145], [0.65, 9.212, 10.232], [5.999, 5.236, 11.787], [4.727, 7.407, 12.56], [0.928, 6.899, 6.899], [2.892, 5.455, 8.476], [7.207, 5.324, 5.961], [4.421, 0.132, 10.839], [1.595, 4.716, 12.452], [3.873, 3.928, 10.33], [1.512, 5.386, 13.912], [8.729, 3.338, 21.964], [1.612, 0.177, 23.986], [10.356, 8.282, 25.996], [6.346, 0.621, 19.398], [5.255, 7.853, 18.37], [3.36, 1.594, 24.47], [3.327, 9.073, 14.084], [6.755, 1.76, 22.175], [6.861, 0.224, 25.941], [8.669, 4.744, 20.407], [10.358, 6.842, 24.472], [3.37, 7.3, 22.326], [4.711, 8.822, 16.558], [10.399, 5.933, 20.726], [5.108, 7.957, 24.182], [3.404, 9.836, 21.988], [1.436, 7.457, 18.04], [2.539, 1.728, 18.019], [5.109, 9.43, 25.571], [8.62, 5.428, 23.987], [3.359, 0.224, 25.942], [8.606, 7.954, 24.185], [1.629, 8.832, 21.962], [10.346, 2.033, 22.407], [1.311, 2.818, 20.006], [6.855, 8.283, 25.999], [5.108, 2.708, 24.179], [6.86, 5.473, 25.942], [5.109, 4.18, 25.57], [1.45, 3.257, 21.924], [1.76, 0.003, 20.154], [10.362, 5.473, 25.946], [3.359, 5.475, 25.944], [3.36, 8.284, 25.997], [8.62, 0.177, 23.987], [1.611, 5.427, 23.987], [10.361, 0.222, 25.944], [6.962, 5.831, 20.798], [6.856, 7.195, 22.365], [8.609, 2.705, 24.184], [1.912, 5.154, 21.125], [8.653, 7.204, 20.462], [1.387, 6.765, 16.199], [1.608, 7.955, 24.186], [3.801, 0.786, 15.855], [8.723, 8.527, 21.953], [3.357, 6.844, 24.471], [6.856, 6.844, 24.472], [1.609, 9.43, 25.572], [6.857, 9.736, 21.889], [3.358, 2.749, 22.458], [10.388, 7.152, 22.37], [5.114, 0.181, 23.986], [10.361, 3.033, 25.994], [8.609, 9.428, 25.571], [6.857, 3.034, 25.995], [1.612, 2.705, 24.182], [1.611, 4.179, 25.571], [4.999, 8.777, 22.19], [3.361, 3.033, 25.996], [8.598, 7.307, 16.013], [5.195, 3.315, 21.834], [6.858, 1.595, 24.471], [10.334, 4.499, 22.164], [3.655, 4.506, 19.053], [8.612, 4.179, 25.571], [3.405, 6.231, 20.461], [4.897, 5.246, 21.309], [1.954, 3.889, 18.42], [10.36, 1.592, 24.47], [5.11, 5.43, 23.985], [0.791, 5.607, 18.738], [8.667, 8.606, 17.058], [10.074, 0.47, 12.329], [6.96, 4.292, 22.286], [1.509, 7.667, 20.257], [5.433, 8.161, 15.646], [6.081, 6.059, 18.883], [10.094, 8.427, 18.085], [4.77, 5.832, 15.951], [7.422, 0.633, 20.658], [1.404, 0.274, 14.933], [8.627, 9.94, 20.258], [3.664, 5.988, 15.189], [7.176, 8.658, 18.004], [5.788, 3.913, 18.172], [8.688, 0.452, 11.373], [2.124, 9.3, 17.042], [10.365, 9.618, 22.083], [4.95, 4.732, 16.691], [5.203, 2.398, 17.757], [5.057, 7.95, 20.363], [9.906, 1.689, 13.463], [8.487, 2.021, 20.383], [1.946, 4.226, 16.404], [5.737, 6.84, 16.027], [3.387, 7.08, 18.458], [10.198, 9.495, 13.127], [6.098, 3.583, 19.917], [8.807, 10.006, 16.151], [3.083, 0.762, 19.366], [4.075, 9.979, 18.809], [4.13, 1.714, 20.349], [2.752, 10.03, 15.571]]}, "structure_after_r2SCAN": {"cell_angstrom": [10.5, 10.5, 31.0], "elements": "O O O O O Si Si O Si Si Si Si O O O O O O Si O O O Si O Si Si O Si Si O O O O O O Si O O O O Si O O O O Si Si Si O O O Si Si Si O O O O O O O Si O O O Si O O Si Si O O Hf O O O Hf Hf O O O O Hf O O Hf O O Hf O Hf O O O Hf O O O O O Hf Hf O O O O O O O Hf O O O O O O O Hf Hf Hf Hf O O O O O Hf O O Hf Hf O O Hf Hf O O Hf Hf O Hf Hf O O Tc Tc O O B O O B Tc O O O O Tc O O O O O O O O O O O O O O Tc O O Tc", "tags": "00011101110100101100001110110011101000110001010010101100001001111000111112211211212111211122221112222112222221121112112221112222221211211211122111111111111111111111111111111111", "positions_angstrom": [[0.65, 7.372, 8.454], [7.923, 1.244, 8.683], [8.606, 9.774, 5.67], [2.683, 3.55, 12.589], [3.153, 9.802, 10.282], [7.919, 6.826, 9.812], [7.054, 9.508, 6.113], [6.736, 7.465, 10.709], [8.098, 2.836, 9.057], [5.476, 6.689, 11.305], [3.577, 5.791, 7.045], [4.869, 8.895, 13.189], [9.646, 9.429, 7.978], [1.666, 3.479, 5.118], [9.01, 7.964, 9.955], [0.365, 2.667, 7.216], [0.116, 4.394, 12.042], [2.132, 5.671, 11.134], [6.63, 6.561, 6.848], [2.725, 1.775, 6.74], [2.504, 6.864, 6.446], [7.392, 6.573, 8.293], [3.886, 3.01, 11.652], [1.096, 0.926, 11.31], [6.58, 3.772, 11.54], [6.426, 0.661, 8.42], [5.55, 0.448, 9.734], [9.257, 4.214, 11.208], [10.016, 9.482, 6.41], [9.395, 3.806, 5.346], [9.408, 3.117, 9.994], [8.644, 5.528, 10.458], [5.119, 10.043, 12.106], [0.58, 0.2, 6.227], [5.406, 2.902, 12.245], [1.262, 1.297, 7.229], [8.175, 3.65, 7.658], [7.003, 2.709, 5.419], [6.801, 3.329, 9.964], [4.41, 6.534, 10.126], [0.353, 3.848, 6.069], [1.536, 0.612, 8.658], [5.041, 6.431, 7.137], [3.597, 1.512, 11.2], [3.737, 4.37, 6.299], [2.392, 5.8, 15.316], [5.783, 1.675, 5.728], [3.136, 2.977, 5.734], [8.06, 3.698, 12.198], [4.432, 2.27, 5.001], [6.067, 8.798, 14.26], [7.929, 3.869, 6.072], [3.278, 5.403, 10.02], [1.669, 10.451, 10.117], [6.676, 9.743, 7.686], [6.801, 7.912, 5.943], [5.627, 1.62, 7.363], [6.175, 0.134, 5.286], [7.726, 4.376, 17.388], [0.434, 5.36, 6.686], [0.163, 8.031, 5.993], [10.243, 8.501, 9.146], [0.643, 9.228, 10.241], [6.01, 5.263, 11.788], [4.724, 7.469, 12.488], [0.928, 6.899, 6.899], [2.892, 5.455, 8.476], [7.207, 5.324, 5.961], [4.409, 0.184, 10.812], [1.638, 4.811, 12.439], [3.902, 3.938, 10.324], [1.697, 5.592, 13.843], [9.209, 3.701, 21.796], [2.093, 0.537, 23.805], [10.838, 8.642, 25.815], [6.824, 0.983, 19.267], [5.659, 8.205, 18.189], [3.841, 1.953, 24.289], [3.491, 9.224, 14.038], [7.27, 2.114, 21.993], [7.342, 0.584, 25.76], [9.139, 5.086, 20.233], [10.839, 7.202, 24.292], [3.842, 7.66, 22.149], [5.06, 9.211, 16.382], [10.853, 6.286, 20.558], [5.589, 8.316, 24.002], [3.876, 10.193, 21.825], [1.846, 7.79, 17.909], [3.024, 2.093, 17.882], [5.59, 9.79, 25.39], [9.101, 5.788, 23.806], [3.84, 0.584, 25.762], [9.087, 8.314, 24.004], [2.089, 9.195, 21.808], [10.821, 2.414, 22.231], [1.791, 3.148, 19.887], [7.336, 8.642, 25.818], [5.59, 3.068, 23.998], [7.341, 5.833, 25.761], [5.59, 4.539, 25.389], [1.934, 3.646, 21.791], [2.224, 0.356, 19.993], [10.843, 5.833, 25.765], [3.84, 5.834, 25.763], [3.841, 8.644, 25.816], [9.101, 0.536, 23.806], [2.092, 5.786, 23.806], [10.842, 0.582, 25.763], [7.425, 6.174, 20.615], [7.316, 7.553, 22.175], [9.09, 3.065, 24.003], [2.393, 5.508, 20.932], [9.128, 7.554, 20.302], [1.77, 7.097, 16.066], [2.089, 8.315, 24.005], [4.111, 1.104, 15.588], [9.201, 8.88, 21.791], [3.838, 7.204, 24.291], [7.338, 7.204, 24.292], [2.09, 9.789, 25.391], [7.343, 10.103, 21.717], [3.84, 3.134, 22.292], [10.878, 7.529, 22.193], [5.595, 0.541, 23.805], [10.842, 3.392, 25.813], [9.09, 9.788, 25.391], [7.338, 3.394, 25.814], [2.093, 3.065, 24.001], [2.092, 4.538, 25.39], [5.474, 9.141, 22.012], [3.842, 3.393, 25.815], [8.96, 8.115, 15.598], [5.675, 3.679, 21.674], [7.339, 1.955, 24.29], [10.802, 4.88, 22.006], [4.14, 4.814, 18.884], [9.094, 4.538, 25.39], [3.89, 6.596, 20.3], [5.353, 5.59, 21.153], [2.4, 4.222, 18.305], [10.842, 1.952, 24.289], [5.591, 5.789, 23.804], [1.232, 5.951, 18.598], [9.069, 9.164, 16.892], [10.111, 0.512, 12.377], [7.437, 4.653, 22.112], [1.958, 8.038, 20.08], [5.694, 8.427, 15.516], [6.49, 6.427, 18.743], [10.463, 8.723, 17.872], [5.057, 6.093, 15.842], [7.953, 0.981, 20.483], [1.672, 0.572, 14.779], [9.078, 10.246, 20.026], [3.976, 6.241, 15.032], [7.567, 9.062, 17.806], [6.185, 4.221, 18.005], [8.706, 0.386, 11.459], [2.461, 9.696, 16.945], [10.824, 9.993, 21.898], [5.276, 4.965, 16.516], [5.699, 2.672, 17.609], [5.485, 8.327, 20.182], [9.924, 1.781, 13.45], [8.968, 2.378, 20.174], [2.29, 4.53, 16.302], [5.974, 7.143, 16.02], [3.807, 7.413, 18.269], [10.332, 9.585, 13.236], [6.564, 3.942, 19.749], [9.257, 10.72, 16.305], [3.558, 1.116, 19.226], [4.53, 10.332, 18.648], [4.606, 2.049, 20.221], [3.031, 10.355, 15.428]]}, "run_times": ["melt and quench of 2 cells with the learned potential PET-MAD, 64 runs (176 atoms): 3,810 to 7,221 s each on 4 vCPUs (AMD EPYC).", "r²SCAN relaxation, 127 runs (176 atoms): 197 to 989 s each on 16 vCPUs (AMD EPYC, Intel Xeon).", "HSE06 single point, 3 runs (176 atoms): 1,290 to 1,454 s each on 16 vCPUs (AMD EPYC, Intel Xeon)."]}